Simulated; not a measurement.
{"formula": "CaVF6", "space_group": "P-1", "property": "dielectric response", "method": {"name": "r²SCAN+U (U = 1 eV on V) finite displacements for the vibrations and the Born charges, by forces and Berry phases, and HSE06 perturbation theory for the electronic permittivity, at 0 K, in its magnetic order", "program": "dft", "known_error": "In our tests of this method on magnetic insulators in which HSE06 gave a value, most of them with a U, the electronic permittivity was typically 5% from the measured one (12 crystals, whose mean errors reached 10%), and the static one typically 7% (15, many measured at room temperature, whose mean errors reached 21%)."}, "notes": ["Perturbation theory here doesn't take r²SCAN with spin, so the electronic permittivity is HSE06's, on the same structure.", "The indices and the reflectance, at normal incidence, hold well below the gap and above the vibrations, and the polarisability is by Clausius and Mossotti's relation. A single permittivity is a mean over directions, and the single index and the reflectance follow from the mean electronic permittivity. The principal indices are listed lowest first, and the birefringence is their spread.", "Tensors have x along a and y in the plane of a and b, and a Born tensor is that of the atom at its site's listed position, with a row for each direction of the field. An element's sites are numbered in the structure's order.", "The listed frequencies are harmonic, at Γ and transverse, with each degenerate set given once. Stability away from Γ wasn't calculated.", "The remaining notes are on the crystal's structure and ground state.", "The crystal's structure is within 0.1 Å of space group R-3.", "In our tests on five chlorides and bromides, the gap in r²SCAN with a U was up to 1.5 eV too narrow. We have tested no fluoride, whose gap may be several eV too narrow.", "r²SCAN+U can choose the wrong magnetic order, or give one to a crystal that really has none.", "A U can give moments to a compound with one d electron that really has none, as it does the metal SrVO₃, and VO₂, whose ions really pair.", "With a U, an order of the d orbitals can distort a crystal far more than it really does."], "caution": "Some of these results are doubtful; see the notes after them.", "structure": {"cell": {"a": 5.362, "b": 5.362, "c": 5.699, "alpha": 62.13, "beta": 62.45, "gamma": 60.53}, "sites": [["Ca", "1a", 0, 0, 0], ["V", "1h", 0.5, 0.5, 0.5], ["F", "2i", 0.1669, 0.3909, 0.7204], ["F", "2i", 0.2789, 0.8379, 0.2733], ["F", "2i", 0.3843, 0.7168, 0.7278]], "relaxed_in": "r²SCAN+U (U = 1 eV on V)", "starting_structure": "a calculated one from the Materials Project"}, "values": {"static_permittivity": 6.25, "electronic_permittivity": 2.16, "ionic_permittivity": 4.09, "refractive_index": 1.47, "principal_refractive_indices": [1.465, 1.467, 1.478], "birefringence": 0.013, "reflectance_below_the_gap": 0.036, "electronic_polarisability_Å3_per_formula_unit": 8.01, "static_permittivity_tensor": [[6.1, 0.46, -0.16], [0.46, 6.24, 0.43], [-0.16, 0.43, 6.41]], "electronic_permittivity_tensor": [[2.15, 0, 0], [0, 2.15, 0.01], [0, 0.01, 2.18]], "born_charges_e": [{"site": "Ca", "mean": 2.69, "tensor": [[2.62, 0.32, 0], [-0.33, 2.61, -0.01], [0.03, 0.01, 2.83]]}, {"site": "V", "mean": 4.29, "tensor": [[4.3, -0.19, -0.07], [0.32, 4.25, 0.08], [-0.07, 0.08, 4.31]]}, {"site": "F1", "mean": -1.16, "tensor": [[-1.6, -0.32, 0.79], [-0.3, -0.72, 0.23], [0.77, 0.25, -1.17]]}, {"site": "F2", "mean": -1.16, "tensor": [[-1.17, 0.5, -0.58], [0.53, -1.09, 0.54], [-0.59, 0.51, -1.21]]}, {"site": "F3", "mean": -1.17, "tensor": [[-0.69, -0.24, -0.17], [-0.23, -1.62, -0.81], [-0.16, -0.81, -1.19]]}], "infrared_active_frequencies_cm-1": [142, 149, 165, 214, 217, 244, 331, 341, 354, 549, 550, 577], "permittivity_that_each_adds": [0.55, 0.44, 0.31, 0.52, 0.46, 0.45, 0.07, 0.09, 0.09, 0.37, 0.38, 0.36], "other_optical_frequencies_cm-1": [84, 90, 149, 264, 275, 292, 300, 497, 638], "highest_polar_longitudinal_frequency_cm-1": 723}, "ground_state": {"method": "r²SCAN+U", "program": "dft", "energy_above_hull_meV_per_atom": 0, "magnetic_order": "ferromagnetic", "kind_of_order_is_decided_in_this_method": false}, "notes_on_the_results": {"notes": ["Of the 4.09 that the ions add to the mean permittivity, 0.55 comes from the vibration at 142 cm⁻¹ (kinetic energy 82% F and 18% Ca), 0.52 from that at 214 cm⁻¹ (47% Ca and 45% F) and 0.46 from that at 217 cm⁻¹ (48% F and 43% Ca). The polar vibrations' mean frequency, weighted by what each adds and taken over inverse squares, is 210 cm⁻¹.", "The lowest optical vibration's kinetic energy is 100% F, and the highest one's 100% F.", "Where the gap without exact exchange is narrow or closed, as it is here, HSE06's electronic permittivity can be far off.", "The structure's symmetry forbids piezoelectricity.", "For comparison, the crystal was relaxed again and calculated wholly in PBEsol, with a U of 2.4 eV on V. Its volume there is 11.2% larger, and its space group is C2/m. Its gap on the k-mesh is then 1.27 eV. That gives a mean electronic permittivity of 2.24 and a static one of 6.34, with the lowest vibration at 19 cm⁻¹. That relaxation, and any run in PBEsol with phonons or Berry phases, count in this record's times, but not in its values.", "The remaining notes are on the crystal's structure and ground state.", "The crystal's relaxation began in space group R-3 with 8 atoms in the primitive cell, and didn't keep that symmetry.", "The magnetic order is undecided, since the lowest states are too close to rank with confidence.", "The gap depends on the order: in r²SCAN+U and on the same k-points, another state, with opposed spins and no net moment, has a gap that is 0.07 eV wider."]}, "run_times": {"this_property": ["r²SCAN+U finite-difference Γ-point phonons with their ground state (8 atoms, 6×6×6 k-mesh, spin-polarised): 10 min on 16 vCPUs (AMD EPYC).", "r²SCAN+U single point with Berry-phase polarisation, 25 runs (8 atoms, 7×7×7 k-mesh, spin-polarised): 14 to 35 s each on 16 vCPUs, summing to 11 min.", "HSE06 single point (8 atoms, 4×4×4 k-mesh, spin-polarised): 2.6 min on 16 vCPUs (AMD EPYC).", "HSE06 DFPT permittivity and Born charges with their ground state (8 atoms, 4×4×4 k-mesh, further k-points of its own for the field's response, spin-polarised): 4.2 min on 16 vCPUs (Intel Xeon).", "PBEsol+U single point, 4 runs (8 atoms, spin-polarised): from 8 s (48 k-points, light settings) to 13 s (100 k-points) on 4 vCPUs (AMD EPYC), summing to 40 s.", "PBEsol+U search for the lowest filling of the orbitals, 2 runs (8 atoms, 3×3×3 k-mesh, spin-polarised, light settings): 7 to 29 s each on 4 vCPUs (AMD EPYC).", "PBEsol+U relaxation, 3 runs (8 atoms, spin-polarised): from 7 s (4×4×4 k-mesh, 2 steps) to 26 s (100 k-points, 14 steps) on 16 vCPUs (AMD EPYC), summing to 48 s.", "PBEsol+U single point with band energies, 3 runs (8 atoms, 7×7×7 k-mesh, spin-polarised): from 11 s (bands at 15 k-points) to 14 s (bands at 247 k-points) on 16 vCPUs (AMD EPYC), summing to 37 s.", "PBEsol+U DFPT Γ-point phonons, permittivity and Born charges with their ground state (8 atoms, 210 k-points, further k-points of its own for the field's response, spin-polarised): 2.2 min on 16 vCPUs (AMD EPYC).", "Together these used 8.5 vCPU-hours."]}}